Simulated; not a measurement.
{"formula": "Sc2MgAu4Al", "space_group": "R-3m", "property": "plasma frequency and Fermi velocity", "method": {"name": "r²SCAN", "program": "The DFT code and BoltzTraP2 26.3.1", "known_error": "In our tests on 28 metals, its plasma frequencies missed the measured ones by 13% in the median and were mostly too high, most of all in the magnets Fe and FeSn, at 1.7 and 2.6 times the measured."}, "notes": ["BoltzTraP2 interpolated the bands from 2891 irreducible k-points. The sums over the Fermi surface are at 300 K, without spin–orbit coupling. The plasma frequency is Drude's, unscreened. All electrons are taken to have one mean free path λ, which isn't calculated. Correlations that make electrons heavier are left out."], "values": {"plasma_frequency_eV": 4.96, "rms_fermi_velocity_1e5_m_per_s": 6.14, "resistivity_times_mean_free_path_1e-16_ohm_m2": 13.4, "lowest_plasma_frequency_eV": 4.93, "highest_plasma_frequency_eV": 5.0, "resistivity_times_mean_free_path_along_best_axis_1e-16_ohm_m2": 13.3, "resistivity_times_mean_free_path_along_worst_axis_1e-16_ohm_m2": 13.4}, "structure": {"cell": {"a": 4.668, "c": 22.854}, "sites": [["Sc", "6c", 0, 0, 0.2497], ["Mg", "3a", 0, 0, 0], ["Au", "6c", 0, 0, 0.1254], ["Au", "6c", 0, 0, 0.3782], ["Al", "3b", 0, 0, 0.5]], "relaxed_in": "r²SCAN", "starting_structure": "a calculated one from the Alexandria database"}, "ground_state": {"method": "r²SCAN", "program": "dft", "energy_above_hull_meV_per_atom": 31, "magnetic_order": "none"}, "notes_on_the_results": {"notes": ["The plasma frequency is 4.93 eV in the ab plane and 5.00 along c, with a root mean square of 4.96. On their own k-mesh, these sums have 0.45 states per eV and atom at the Fermi level.", "The resistivity times λ is 13.4 × 10⁻¹⁶ Ω m² in the ab plane and 13.3 along c, with a harmonic mean of 13.4."]}, "run_times": {"this_property": ["r²SCAN single point with band energies, 2 runs (8 atoms, 338 k-points): 13 s (bands at 58 k-points) and 21 s (bands at 144 k-points) on 4 vCPUs (AMD EPYC).", "r²SCAN single point with band energies, 9 runs (8 atoms, 338 k-points): from 13 s (bands at 320 k-points) to 21 s (bands at 1,030 k-points) on 16 vCPUs (AMD EPYC), summing to 2.5 min.", "BoltzTraP2, band interpolation and Boltzmann transport, 5 runs (8 atoms, 6 bands): from 11 s (58 irreducible k-points) to 82 s (2,891 irreducible k-points) on 4 vCPUs (AMD EPYC), summing to 2.3 min.", "Together these used 51 vCPU-minutes."]}}